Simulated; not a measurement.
{"formula": "CsCuSnF6", "space_group": "P312", "property": "spin–orbit splittings at the band edges", "method": {"name": "r²SCAN with spin–orbit coupling", "program": "dft", "known_error": "In our tests on 11 semiconductors with no atom heavier than tellurium, r²SCAN's split-off energies were typically 5% under the measured ones (in Carrier and Wei, arXiv:cond-mat/0403409), while its gaps are usually too narrow, and its spin splittings have had only one test against measurement (Sakano et al., arXiv:1205.3005)."}, "notes": ["The bands, and so the gap, were made self-consistent with spin–orbit coupling, with no atom moved.", "Coordinates of k are in the reciprocal axes of the conventional cell.", "The remaining notes are on the crystal's structure and ground state.", "r²SCAN puts Cu's and Ag's filled d levels too high, so such a compound's gap is typically 1 to 2 eV too narrow, and can close."], "structure": {"cell": {"a": 5.694, "c": 6.408}, "sites": [["Cs", "1a", 0, 0, 0], ["Cu", "1d", "1/3", "2/3", 0.5], ["Sn", "1f", "2/3", "1/3", 0.5], ["F", "6l", 0.396, 0.0342, 0.6761]], "relaxed_in": "r²SCAN", "starting_structure": "a calculated one from the Alexandria database"}, "values": {"r²SCAN_gap_without_the_coupling_eV": 0.51, "r²SCAN_gap_with_the_coupling_eV": 0.48, "valence_top_at": "near k = (0, 0, 0.33)", "conduction_bottom_at": "Γ", "valence_spin_splitting_meV": 3, "valence_spin_splitting_coefficient_α_eV_Å": "under 0.05", "conduction_spin_splitting_meV": 0, "conduction_spin_splitting_coefficient_α_eV_Å": "under 0.05"}, "ground_state": {"method": "r²SCAN", "program": "dft", "energy_above_hull_meV_per_atom": 102, "magnetic_order": "none"}, "notes_on_the_results": {"notes": ["Without the coupling, neither edge is a threefold level that lies clear of the other bands, so no split-off energy is given.", "Spins at the valence edge: the band's two branches lie 3.4 meV apart. The edge lies 0.163 Å⁻¹ from A, where time reversal makes them meet, and 1.5 meV higher than the band there. Near A they have no splitting that is linear in k, or one with a coefficient under 0.05 eV Å. The fit gives about 0.012, which is too small to be resolved here.", "Spins at the conduction edge: the band's two branches lie within 1 meV of each other. Near Γ they have no splitting that is linear in k, or one with a coefficient under 0.05 eV Å. The fit gives about 0.012, which is too small to be resolved here."]}, "run_times": {"this_property": ["r²SCAN+SOC single point with band energies (9 atoms, 96 k-points, with a search for the band edges over many further k-points): 21 s on 16 vCPUs (Intel Xeon)."]}}